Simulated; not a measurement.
{"formula": "ZnSO4·H2O", "space_group": "C2/c", "property": "Seebeck coefficient against doping and temperature", "of": {"carriers": "electrons"}, "method": {"name": "Boltzmann equation at a constant relaxation time, on HSE06's bands with spin–orbit coupling, as our own script fitted them to its levels and r²SCAN's", "program": "The DFT code and BoltzTraP2 26.3.1", "known_error": "In our only tests with gaps over 1 eV in r²SCAN, on three oxides and TiCoSb, whose gaps reach 2.2 eV, it fell short of all 14 measured coefficients, typically by a third."}, "notes": ["BoltzTraP2 interpolated the bands from 136 k-points that symmetry leaves distinct, and misses further points near the edges by about 1 meV.", "Each mass is that of one parabolic band with as many electrons and the same conductivity or Seebeck coefficient.", "The values without an axis are for grains of all orientations side by side. In so low a symmetry the axes are the conductivity's principal ones, which are found anew at each doping and temperature.", "While one sign of carrier conducts, the coefficient depends on how the relaxation time changes with energy, and not on its length. The second set of values has scattering in proportion to the density of states, which in doped crystals missed measurements by more, nearly always falling short, and sometimes had the wrong sign.", "The highest power factor is sought among the dopings of 10¹⁷ to 10²¹ per cm³ that give the coefficient the carriers' own sign, and leave the Fermi level within 0.5 eV of the gap.", "Doping only moves the Fermi level in the static crystal's bands, which is crude at 10²¹ per cm³. Phonon drag and polarons are left out, and whether the crystal can be so doped or so heated isn't calculated.", "The remaining notes are on the crystal's structure and ground state.", "The gap in r²SCAN is typically 20 to 30% too narrow, by our tests."], "caution": "Some of these results are doubtful; see the notes after them.", "values": {"net_doping_per_cm3": [1e+18, 1e+19, 1e+20, 1e+21], "seebeck_coefficient_microvolt_per_K": {"300 K": [-403, -213, -68, null], "600 K": [-493, -298, -124, null], "900 K": [-546, -350, -166, null]}, "seebeck_coefficient_with_scattering_by_density_of_states_microvolt_per_K": {"300 K": [-354, -170, -45, null], "600 K": [-445, -252, -88, null], "900 K": [-497, -301, -123, null]}, "seebeck_coefficient_by_axis_microvolt_per_K": {"best conducting": {"300 K": [-403, -213, -68, null], "600 K": [-494, -298, -124, null], "900 K": [-547, -350, -166, null]}, "second": {"300 K": [-403, -213, -68, null], "600 K": [-493, -298, -124, null], "900 K": [-546, -349, -165, null]}, "third": {"300 K": [-403, -212, -68, null], "600 K": [-493, -298, -124, null], "900 K": [-546, -350, -166, null]}}, "conductivity_over_relaxation_time_1e18_per_ohm_m_s": {"300 K": [0.056, 0.56, 5.4, null], "600 K": [0.055, 0.55, 5.3, null], "900 K": [0.053, 0.53, 5.2, null]}, "conductivity_over_relaxation_time_by_axis_1e18_per_ohm_m_s": {"best conducting": {"300 K": [0.059, 0.59, 5.7, null], "600 K": [0.058, 0.58, 5.6, null], "900 K": [0.057, 0.56, 5.5, null]}, "second": {"300 K": [0.056, 0.55, 5.3, null], "600 K": [0.054, 0.54, 5.3, null], "900 K": [0.053, 0.53, 5.2, null]}, "third": {"300 K": [0.053, 0.53, 5.1, null], "600 K": [0.052, 0.52, 5.1, null], "900 K": [0.051, 0.51, 5.0, null]}}, "fermi_level_above_the_conduction_band_bottom_eV": {"300 K": [-0.06, 0.01, 0.15, null], "600 K": [-0.17, -0.04, 0.14, null], "900 K": [-0.3, -0.12, 0.11, null]}, "conductivity_mass_in_electron_masses": {"300 K": [0.5, 0.51, 0.52, null], "600 K": [0.51, 0.52, 0.53, null], "900 K": [0.53, 0.53, 0.54, null]}, "seebeck_mass_in_electron_masses": {"300 K": [0.5, 0.5, 0.5, null], "600 K": [0.5, 0.5, 0.5, null], "900 K": [0.5, 0.5, 0.51, null]}, "highest_power_factor_over_relaxation_time_1e10_W_per_m_K2_s": {"300 K": 2.9, "600 K": 8.2, "900 K": 15}, "doping_at_that_power_factor_per_cm3": {"300 K": 3e+19, "600 K": 9e+19, "900 K": 2e+20}, "seebeck_coefficient_at_that_power_factor_microvolt_per_K": {"300 K": -130, "600 K": -131, "900 K": -134}, "gap_of_these_bands_eV": 6.63}, "structure": {"cell": {"a": 6.822, "b": 7.713, "c": 7.497, "beta": 116.1}, "sites": [["Zn", "4c", 0.25, 0.25, 0], ["H", "8f", 0.0878, 0.0415, 0.7056], ["S", "4e", 0, 0.4103, 0.25], ["O", "4e", 0, 0.8837, 0.25], ["O", "8f", 0.0179, 0.3016, 0.0968], ["O", "8f", 0.1975, 0.4771, 0.8408]], "relaxed_in": "r²SCAN", "starting_structure": "a measured one from the Crystallography Open Database"}, "ground_state": {"method": "r²SCAN", "program": "dft", "energy_above_hull_meV_per_atom": 0, "magnetic_order": "none"}, "notes_on_the_results": {"notes": ["The bands are r²SCAN's, corrected by a fit to HSE06's own levels at 42 k-points. Near the edges the fit misses a point that is left out of it by about 4 meV, on average.", "The bands have a gap of 6.63 eV, against a gap of 5.24 eV in r²SCAN with spin–orbit coupling.", "Within 0.3 eV of their bottom, the conduction bands have minima at Γ (one valley).", "A null Seebeck coefficient at one doping is where the Fermi level would lie over 0.5 eV beyond the gap, which wasn't calculated."]}, "run_times": {"this_property": ["r²SCAN+SOC single point with band energies, 4 runs (18 atoms, 63 k-points): from 10 s (bands at 12 k-points) to 22 s (bands at 78 k-points) on 16 vCPUs, summing to 63 s.", "Gaussian-process model of a hybrid's correction to the bands, 3 runs: 1 to 2 s each on 4 vCPUs (AMD EPYC), summing to 5 s.", "HSE06+SOC single point with band energies, 2 runs (18 atoms, 30 k-points, light settings): 50 s (bands at 12 k-points) and 71 s (bands at 18 k-points) on 16 vCPUs.", "BoltzTraP2, band interpolation and Boltzmann transport (18 atoms, 7 bands, 136 irreducible k-points): 5 s on 4 vCPUs (AMD EPYC).", "BoltzTraP2, band interpolation and search for valleys (18 atoms, 7 bands, 136 irreducible k-points): 4 s on 4 vCPUs (AMD EPYC).", "Together these used 50 vCPU-minutes."]}}